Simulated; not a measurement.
{"formula": "Ag2MgSnSe4", "space_group": "I-4", "property": "dielectric response", "method": {"name": "r²SCAN perturbation theory for the field, and r²SCAN+rVV10 finite displacements for the vibrations, at 0 K", "program": "dft", "known_error": "In our tests against measurements, in r²SCAN, electronic permittivities over 5, in transition metals' compounds, were typically 16% too high (12 crystals), and static ones under 20 in those compounds were 13% off (10, mostly measured at room temperature)."}, "notes": ["In our tests on crystals that have gaps under 1.5 eV and no Pb or Bi, the electronic permittivity was up to 40% off.", "The indices and the reflectance, at normal incidence, hold well below the gap and above the vibrations, and the polarisability is by Clausius and Mossotti's relation. A single permittivity is a mean over directions, and the single index and the reflectance follow from the mean electronic permittivity. The principal indices are listed lowest first, and the birefringence is their spread.", "Tensors have x along a and y in the plane of a and b, and a Born tensor is that of the atom at its site's listed position, with a row for each direction of the field. An element's sites are numbered in the structure's order.", "The listed frequencies are harmonic, at Γ and transverse, with each degenerate set given once. Stability away from Γ wasn't calculated.", "The static permittivity is for a cell that keeps its shape, so it leaves out any part from a piezoelectric strain.", "The values leave out spin–orbit coupling.", "The remaining notes are on the crystal's structure and ground state.", "r²SCAN+rVV10 puts Cu's and Ag's filled d levels too high, so such a compound's gap is typically 0.6 to 1.1 eV too narrow, and can close."], "caution": "Some of these results are doubtful; see the notes after them.", "structure": {"cell": {"a": 6.074, "c": 11.695}, "sites": [["Ag", "2a", 0, 0, 0], ["Ag", "2c", 0, 0.5, 0.25], ["Mg", "2b", 0, 0, 0.5], ["Sn", "2d", 0, 0.5, 0.75], ["Se", "8g", 0.2378, 0.2527, 0.6245]], "relaxed_in": "r²SCAN+rVV10", "starting_structure": "a calculated one from the Alexandria database"}, "values": {"static_permittivity": 9.82, "electronic_permittivity": 7.35, "ionic_permittivity": 2.47, "refractive_index": 2.71, "principal_refractive_indices": [2.711, 2.712, 2.712], "birefringence": 0.001, "reflectance_below_the_gap": 0.213, "electronic_polarisability_Å3_per_formula_unit": 35.0, "static_permittivity_tensor": [[9.82, 0, 0], [0, 9.82, 0], [0, 0, 9.83]], "electronic_permittivity_tensor": [[7.36, 0, 0], [0, 7.36, 0], [0, 0, 7.35]], "born_charges_e": [{"site": "Ag1", "mean": 1.17, "tensor": [[1.13, -0.14, 0], [0.14, 1.13, 0], [0, 0, 1.23]]}, {"site": "Ag2", "mean": 1.2, "tensor": [[1.31, 0.09, 0], [-0.09, 1.31, 0], [0, 0, 0.97]]}, {"site": "Mg", "mean": 1.96, "tensor": [[1.85, -0.46, 0], [0.46, 1.85, 0], [0, 0, 2.18]]}, {"site": "Sn", "mean": 2.95, "tensor": [[2.96, -0.29, 0], [0.29, 2.96, 0], [0, 0, 2.94]]}, {"site": "Se", "mean": -1.82, "tensor": [[-1.66, 0.44, 0.17], [0.04, -1.97, -0.6], [-0.06, -0.56, -1.83]]}], "infrared_active_frequencies_cm-1": [18, 49, 52, 72, 123, 140, 154, 155, 227, 229, 278, 284], "permittivity_that_each_adds": [0.17, 0.0, 0.06, 0.15, 0.22, 0.17, 0.16, 0.24, 0.47, 0.19, 0.25, 0.39], "other_optical_frequencies_cm-1": [150, 157, 193], "highest_polar_longitudinal_frequency_cm-1": 298}, "ground_state": {"method": "r²SCAN+rVV10", "program": "dft", "energy_above_hull_meV_per_atom": 19, "magnetic_order": "none"}, "notes_on_the_results": {"notes": ["Of the 2.47 that the ions add to the mean permittivity, 0.47 comes from the vibration at 227 cm⁻¹ (kinetic energy 56% Se and 44% Sn), 0.39 from that at 284 cm⁻¹ (81% Mg and 19% Se) and 0.25 from that at 278 cm⁻¹ (79% Mg and 21% Se). The lowest vibration that adds 0.1 or more is at 18 cm⁻¹ (65% Ag and 32% Se), and adds 0.17. The polar vibrations' mean frequency, weighted by what each adds and taken over inverse squares, is 62 cm⁻¹.", "The lowest optical vibration's kinetic energy is 65% Ag and 32% Se, and the highest one's 81% Mg and 19% Se.", "The lowest frequency is too near zero to tell whether the crystal would distort, since for such a vibration a real one under 20 cm⁻¹ can't be told from an imaginary one."]}, "run_times": {"this_property": ["r²SCAN+rVV10 finite-difference Γ-point phonons with their ground state (8 atoms, 200 k-points): 5.6 min on 16 vCPUs (Intel Xeon).", "r²SCAN DFPT permittivity and Born charges with their ground state (8 atoms, 200 k-points, 800-point k-mesh for the field's response in a reduced basis): 8.0 min on 16 vCPUs (AMD EPYC).", "r²SCAN DFPT permittivity and Born charges with their ground state (8 atoms, 800 k-points, 2,560-point k-mesh for the field's response in a reduced basis): 9.8 min on 32 vCPUs (AMD EPYC).", "Together these used 8.8 vCPU-hours."]}}